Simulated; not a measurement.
{"formula": "Fe6Ga5", "space_group": "C2/m", "property": "surface energy and work function", "of": {"face": "(0 0 1)", "terminations": ["Fe, with Ga at 0.20 Å beneath it as cut", "2 Ga, with 2 Fe at 0.25 Å beneath it as cut"]}, "method": {"name": "r²SCAN on a slab", "program": "dft", "known_error": "In our r²SCAN tests on four faces of Fe and Ni, work functions were 0.25 to 1.0 eV too low, and Fe's mean surface energy matched measurement; other magnets' are untested."}, "notes": ["Those differ slightly, which adds to the error of any difference between the runs, and can by itself fail a check.", "The slab was started in the crystal's magnetic order, and no other was tried at the face.", "The surface stress is rough: in our test on one face of a metal, it went from 0.8 to 1.9 N/m with the mesh and the thickness.", "The moments are sizes, for each element's outermost atoms, however deep those lie. Each is within a sphere whose radius is about 0.4 of its atom's shortest bond, so a change in that bond at the face changes the value by that alone.", "The slab's two sides differ, so its energy and stress are their means, and any pair of numbers is in the order of the terminations.", "The slab is bare and stoichiometric. A learned potential (PET-OMat) chose its cut and starting positions, from which r²SCAN relaxed it, with its middle held. A reconstruction may have been missed, and no other thickness was tried.", "The remaining notes are on the crystal's structure and ground state.", "r²SCAN puts the magnetic metals Cr, Fe and Co too low in energy beside many of their compounds, so one that has been made can seem unstable, most of all where that element is among its competing phases.", "r²SCAN can give a metal moments that are too large, or that the real one lacks, and can choose the wrong order."], "values": {"mean_surface_energy_J_per_m2": 1.62, "work_function_eV": [4.13, 4.19], "mean_tensile_surface_stress_averaged_over_directions_N_per_m": 1.2, "outer_atoms_move_out_from_slab_middle_A": [{"Fe": -0.12}, {"Ga": -0.17}], "moment_within_spheres_of_topmost_atoms_μB": [{"Fe": 3.08}, {"Fe": 2.84}], "their_moment_within_spheres_in_the_crystal_μB": [{"Fe": 2.67}, {"Fe": 2.74}]}, "structure": {"cell": {"a": 10.052, "b": 7.88, "c": 7.648, "beta": 107.08}, "sites": [["Fe", "4e", 0.25, 0.25, 0], ["Fe", "4g", 0, 0.207, 0], ["Fe", "4i", 0.1082, 0, 0.8112], ["Fe", "4i", 0.3678, 0, 0.4944], ["Fe", "8j", 0.2236, 0.2753, 0.3298], ["Ga", "4i", 0.1183, 0, 0.4726], ["Ga", "4i", 0.1878, 0, 0.1613], ["Ga", "4i", 0.3745, 0, 0.9055], ["Ga", "8j", 0.0387, 0.3026, 0.7049]], "relaxed_in": "r²SCAN", "starting_structure": "a calculated one from the Materials Project", "slab": {"atoms": 44, "thickness_A": 14.6, "surface_cell": {"a": 6.39, "b": 6.39, "gamma": 103.8}}}, "ground_state": {"method": "r²SCAN", "program": "dft", "energy_above_hull_meV_per_atom": 11, "magnetic_order": "ferromagnetic"}, "notes_on_the_results": {"notes": ["The cut breaks 32.8 Fe–Ga (2.49 to 2.66 Å), 17.7 Ga–Ga (2.67 to 3.25 Å) and 15.1 Fe–Fe (2.62 to 2.89 Å) bonds per nm², for the two new faces together."]}, "run_times": {"this_property": ["The learned potential PET-OMat, first guess at the structure, which DFT may not use (22 atoms): 8 s on 4 vCPUs (AMD EPYC).", "The learned potential PET-OMat, screening and relaxations of candidate slabs, 4 runs (at most 96 atoms): from 1.9 min (1 face) to 5.4 min (12 faces) on 16 vCPUs, summing to 12 min.", "r²SCAN relaxation in a fixed cell, 6 runs (spin-polarised, cell with vacuum): from 3.1 min (44 atoms, 36 k-points, 6 steps) to 10 min (88 atoms, 18 k-points, 8 steps) on 16 vCPUs (AMD EPYC), summing to 36 min.", "r²SCAN single point, 9 runs (spin-polarised): from 1.8 min (22 atoms, 9×9×9 k-mesh) to 8.8 min (88 atoms, 40 k-points, cell with vacuum) on 16 vCPUs (AMD EPYC), summing to 46 min.", "r²SCAN single point, 3 runs (spin-polarised): from 7.0 min (44 atoms, 440 k-points) to 14 min (88 atoms, 40 k-points, cell with vacuum) on 32 vCPUs, summing to 29 min.", "r²SCAN relaxation in a fixed cell, unfinished (88 atoms, 20 k-points, spin-polarised, cell with vacuum): 5.1 h on 16 vCPUs (AMD EPYC).", "r²SCAN relaxation in a fixed cell (88 atoms, 15 k-points, spin-polarised, cell with vacuum, 5 steps): 4.8 h on 16 vCPUs (AMD EPYC).", "Together these used 199 vCPU-hours.", "These runs were for 8 cuts of its faces together."]}}